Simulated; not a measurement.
{"formula": "Sn2TeSe6", "space_group": "C2/m", "property": "Seebeck coefficient against doping and temperature", "of": {"carriers": "electrons"}, "method": {"name": "Boltzmann equation at a constant relaxation time, on HSE06's bands with spin–orbit coupling, as our own script fitted them to its levels and r²SCAN's", "program": "The DFT code and BoltzTraP2 26.3.1", "known_error": "In our tests on 16 doped crystals with gaps under 1 eV in r²SCAN, it missed 66 measured coefficients by 20 μV/K in the median, and nine in ten by under 70. Our checks add no k-points between the lines that a note describes, so a value can occasionally be off by several times what they show, above all where many bands cross near an edge, as in a supercell."}, "notes": ["The undoped values hang on the gap, and the coefficient above all on the assumption that electrons and holes have the same relaxation time. At 300 K they hold only for a perfect crystal, since a real one's defects can outnumber so few carriers.", "Each mass is that of one parabolic band with as many electrons and the same conductivity or Seebeck coefficient. Those are of the electrons alone, and count the undoped crystal's own among them.", "The values without an axis are for grains of all orientations side by side. In so low a symmetry the axes are the conductivity's principal ones, which are found anew at each doping and temperature.", "While one sign of carrier conducts, the coefficient depends on how the relaxation time changes with energy, and not on its length. The second set of values has scattering in proportion to the density of states, which in doped crystals missed measurements by more, nearly always falling short, and sometimes had the wrong sign.", "The highest power factor is sought among the dopings of 10¹⁷ to 10²¹ per cm³ that give the coefficient the carriers' own sign, and leave the Fermi level within 0.5 eV of the gap.", "Doping only moves the Fermi level in the static crystal's bands, which is crude at 10²¹ per cm³. Phonon drag and polarons are left out, and whether the crystal can be so doped or so heated isn't calculated."], "caution": "The crystal's structure or ground state is in some doubt; see the notes after the results.", "values": {"net_doping_per_cm3": [1e+18, 1e+19, 1e+20, 1e+21], "seebeck_coefficient_microvolt_per_K": {"300 K": [-466, -274, -116, -31], "600 K": [-522, -377, -194, -60], "900 K": [-148, -368, -245, -86]}, "seebeck_coefficient_with_scattering_by_density_of_states_microvolt_per_K": {"300 K": [-399, -208, -67, -10], "600 K": [-464, -303, -128, -22], "900 K": [-175, -313, -175, -37]}, "seebeck_coefficient_by_axis_microvolt_per_K": {"best conducting": {"300 K": [-456, -263, -106, -24], "600 K": [-534, -362, -180, -47], "900 K": [-260, -384, -228, -72]}, "second": {"300 K": [-492, -300, -136, -39], "600 K": [-516, -409, -223, -75], "900 K": [-42, -364, -273, -103]}, "third": {"300 K": [-470, -278, -116, -27], "600 K": [-494, -373, -188, -56], "900 K": [-111, -332, -237, -82]}}, "conductivity_over_relaxation_time_1e18_per_ohm_m_s": {"300 K": [0.076, 0.76, 7.2, 55], "600 K": [0.077, 0.7, 6.8, 52], "900 K": [0.36, 0.74, 6.2, 49]}, "conductivity_over_relaxation_time_by_axis_1e18_per_ohm_m_s": {"best conducting": {"300 K": [0.14, 1.4, 12, 73], "600 K": [0.12, 1.1, 11, 68], "900 K": [0.45, 1.1, 9.2, 62]}, "second": {"300 K": [0.049, 0.5, 5.7, 68], "600 K": [0.064, 0.58, 6.1, 65], "900 K": [0.41, 0.73, 6.2, 62]}, "third": {"300 K": [0.041, 0.41, 4.0, 25], "600 K": [0.042, 0.38, 3.6, 24], "900 K": [0.21, 0.4, 3.2, 23]}}, "undoped_seebeck_coefficient_microvolt_per_K": {"300 K": -196, "600 K": -110, "900 K": -80}, "undoped_seebeck_coefficient_with_scattering_by_density_of_states_microvolt_per_K": {"300 K": -419, "600 K": -198, "900 K": -124}, "undoped_seebeck_coefficient_by_axis_microvolt_per_K": {"best conducting": {"300 K": -508, "600 K": -274, "900 K": -188}, "second": {"300 K": 261, "600 K": 88, "900 K": 33}, "third": {"300 K": -176, "600 K": -109, "900 K": -84}}, "undoped_conductivity_over_relaxation_time_1e18_per_ohm_m_s": {"300 K": 3.2e-05, "600 K": 0.028, "900 K": 0.35}, "undoped_conductivity_over_relaxation_time_by_axis_1e18_per_ohm_m_s": {"best conducting": {"300 K": 4.7e-05, "600 K": 0.037, "900 K": 0.42}, "second": {"300 K": 3.1e-05, "600 K": 0.03, "900 K": 0.41}, "third": {"300 K": 2e-05, "600 K": 0.017, "900 K": 0.21}}, "undoped_carriers_of_each_sign_per_cm3": {"300 K": 250000000000000.0, "600 K": 2.3e+17, "900 K": 3.1e+18}, "fermi_level_above_the_conduction_band_bottom_eV": {"300 K": [-0.07, -0.01, 0.09, 0.33], "600 K": [-0.2, -0.08, 0.06, 0.32], "900 K": [-0.27, -0.18, 0.01, 0.3]}, "conductivity_mass_in_electron_masses": {"300 K": [0.37, 0.37, 0.39, 0.51], "600 K": [0.4, 0.4, 0.42, 0.54], "900 K": [0.44, 0.44, 0.45, 0.58]}, "seebeck_mass_in_electron_masses": {"300 K": [0.81, 0.82, 0.93, 1.0], "600 K": [0.93, 0.94, 0.99, 1.0], "900 K": [0.99, 0.99, 1.0, 1.0]}, "highest_power_factor_over_relaxation_time_1e10_W_per_m_K2_s": {"300 K": 9.7, "600 K": 29, "900 K": 47}, "doping_at_that_power_factor_per_cm3": {"300 K": 1e+20, "600 K": 3e+20, "900 K": 4e+20}, "seebeck_coefficient_at_that_power_factor_microvolt_per_K": {"300 K": -108, "600 K": -131, "900 K": -152}, "gap_of_these_bands_eV": 0.58}, "structure": {"cell": {"a": 16.674, "b": 3.864, "c": 7.734, "beta": 103.06}, "sites": [["Sn", "4i", 0.3327, 0, 0.6649], ["Te", "2a", 0, 0, 0], ["Se", "4i", 0.1725, 0, 0.0898], ["Se", "4i", 0.166, 0, 0.5824], ["Se", "4i", 0.5002, 0, 0.7376]], "relaxed_in": "r²SCAN+rVV10", "starting_structure": "a calculated one from the Alexandria database"}, "ground_state": {"method": "r²SCAN+rVV10", "program": "dft", "energy_above_hull_meV_per_atom": 8, "magnetic_order": "none"}, "notes_on_the_results": {"notes": ["The bands are r²SCAN's, corrected by a fit to HSE06's own levels at 51 k-points. Near the edges the fit misses a point that is left out of it by about 5 meV, on average.", "The bands have a gap of 0.58 eV, against a gap of 0.33 eV in r²SCAN with spin–orbit coupling. HSE06 was made self-consistent on a thin k-mesh, which can widen a narrow gap by about 0.05 eV.", "Within 0.3 eV of their bottom, the conduction bands have minima at a point near k = (0.99, 0.47, 0) (2 valleys), at a point near k = (0.17, 0, 0) (2 valleys, 0.05 eV higher) and at the zone-boundary point k = (1, 0, −0.5) (one valley, 0.15 eV higher). Here k is in the reciprocal axes of the conventional cell. Valleys with a barrier of under 15 meV between them count as one. Where two bands cross, the interpolation can make the crossing look like a valley.", "The sums count the calculated bands' states within 1.2 eV of the band edges, with BoltzTraP2's limit on the Fermi function's argument (fd._FD_XMAX) set to 60. For the second set, our script finds the mean squared velocity at each energy in bins of 0.005 meV, on up to eight randomly shifted k-meshes.", "BoltzTraP2 interpolated the bands from 1,285 k-points that symmetry leaves distinct, and misses further points near the edges by about 1 meV. The crystal's lattice planes lie up to 8.1 Å apart, so each k-point near a band edge was put on a line of 16 across the zone, at right angles to those planes. As a check, the sums were repeated with lines of half as many, and with a Fourier series that is smoother from one line to the next, each time with other random shifts. That changes the given tables of Seebeck coefficients and conductivities by 3% or less, with a coefficient's size taken as at least 86 μV/K and at most 500.", "The undoped crystal's own electrons and holes change the coefficient by 10 μV/K or more up to 10¹⁸ per cm³ at 600 K and up to 10¹⁹ at 900 K, and the second set's often at heavier doping and lower temperature too. Those values hang on the gap, and on giving electrons and holes the same relaxation time.", "The remaining notes are on the crystal's structure and ground state.", "In r²SCAN+rVV10, a gap as narrow as this crystal's is often half the real one, or less."]}, "run_times": {"this_property": ["r²SCAN single point, 2 runs (9 atoms): 8 s (36 k-points) and 15 s (160 k-points) on 4 vCPUs (AMD EPYC).", "r²SCAN single point with band energies (9 atoms, 96 k-points, bands at 170 k-points): 19 s on 16 vCPUs (AMD EPYC).", "r²SCAN single point with band energies (9 atoms, 96 k-points, bands at 53 k-points): 19 s on 4 vCPUs (AMD EPYC).", "r²SCAN+SOC single point with band energies, 10 runs (9 atoms, 96 k-points): from 16 s (bands at 10 k-points) to 41 s (bands at 83 k-points) on 16 vCPUs (AMD EPYC), summing to 5.0 min.", "Gaussian-process model of a hybrid's correction to the bands, 4 runs: 1 to 2 s each on 4 vCPUs (AMD EPYC), summing to 6 s.", "HSE06+SOC single point with band energies, 4 runs (9 atoms, 25 k-points, light settings): from 93 s (bands at 9 k-points) to 2.2 min (bands at 12 k-points) on 16 vCPUs (AMD EPYC), summing to 7.3 min.", "r²SCAN+SOC single point with band energies, 7 runs (9 atoms, 96 k-points): from 49 s to 5.9 min (both of those: bands at 109 k-points) on 16 vCPUs (Intel Xeon), summing to 21 min.", "BoltzTraP2, band interpolation and Boltzmann transport, 3 runs (9 atoms, 8 bands): from 12 s (1,031 irreducible k-points) to 17 s (1,285 irreducible k-points) on 4 vCPUs (AMD EPYC), summing to 43 s.", "BoltzTraP2, band interpolation and search for valleys (9 atoms, 8 bands, 533 irreducible k-points): 5 s on 4 vCPUs (AMD EPYC).", "Together these used 9.0 vCPU-hours."]}}